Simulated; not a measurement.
{"material": "amorphous Ti₅₃Ta₄₇ oxide", "family": "optical oxide films and glasses", "design": {"base": "Ta", "second": "Ti", "second_percent": 53, "third": null, "third_percent": 0, "fourth": null, "fourth_percent": 0}, "nominal_atomic_percent": {"O": 69.09, "Ta": 14.53, "Ti": 16.38}, "method": "One cell of this glass, which learned potentials quenched from the melt and DFT then relaxed. One cell's values scatter about the glass's. Springs kept the hot anions from pairing. So fast a quench leaves more disorder than a real glass has, and the composition may really crystallise or unmix. VASP then calculated the cells in r²SCAN+rVV10 at one k-point, without spin. A cell counts as relaxed if no force is over 0.15 eV/Å. A learned potential proposes how the ions follow a strain or a field, and directions in which it slides are pinned. That can leave one cell's modulus a fifth too high. The moduli are Voigt's averages, an upper bound. Neighbours are counted within 1.32 times the cation's usual distance to its three nearest anions, and their means are over the cations. The mean bond length averages each kind of bond's median. The formation energy is from the elements' crystals and molecules, whose runs had their own cutoff and k-meshes, with no correction. The electrons' responses are plain r²SCAN's. The spectrum is of independent electrons on a finer mesh, with the empty bands raised by HSE06's shift. Tauc's line is fitted where α is 30,000 to 200,000 per cm, and no gap is given where it ends well below the cells' lowest transitions. The index is at 633 nm, from ε∞ in a finite field, with that spectrum's dispersion.", "check_against_measurements": {"summary": "Against measurements on dense films and bulk glasses of oxides and oxynitrides, this method's mean error, and its root-mean-square error in a change, were: density 1% low and 5% (45 cases); Young's modulus 18% low and 21% (29 cases); index 1% high and 3% (34 cases); dielectric constant κ 3% low and 37% (76 cases); Tauc gap 13% low and 23% (31 cases, and 1 with no value). Over amorphous materials of all sorts, they were 1% high and 2% for 50 bond lengths, and 1% high and 13% for 53 coordination numbers. No formation energy or thermal conductivity was compared.", "properties": {"density": {"bar": "met", "least_change_taken_as_resolved": "12%"}, "Young's modulus": {"bar": "missed, with an error in a change of 21% (23% among films), against a bar of 11% and 64% for predicting no change", "least_change_taken_as_resolved": "26%"}, "refractive index": {"bar": "missed, with an error in a change of 4.1% among films, against a bar of 3.5% and 19% for predicting no change", "least_change_taken_as_resolved": "7%"}, "dielectric constant κ": {"bar": "missed, with an error in a change of 37% (45% among films), against a bar of 15% and 90% for predicting no change", "least_change_taken_as_resolved": "57%"}, "Tauc gap": {"bar": "missed, with an error in a change of 23%, against a bar of 9% and 39% for predicting no change", "least_change_taken_as_resolved": "26%"}, "mean bond length": {"bar": "missed, with an error in a change of 2.7% among films, against a bar of 2% and 22% for predicting no change", "least_change_taken_as_resolved": "4%"}, "mean coordination number": {"bar": "missed, with an error in a change of 13% (15% among films), against a bar of 10% and 69% for predicting no change", "least_change_taken_as_resolved": "17%"}}}, "atoms_in_the_cell": {"O": 67, "Ta": 14, "Ti": 16}, "density_g_per_cm3": 5.813, "youngs_modulus_gpa": 106.372, "mean_coordination": 5.533, "mean_bond_length_angstrom": 1.943, "formation_energy_ev_per_atom": -3.165, "static_dielectric_constant": 20.851, "refractive_index": 2.226, "tauc_gap_ev": 4.377, "bulk_modulus_gpa": 88.728, "shear_modulus_gpa": 40.906, "electronic_dielectric_constant": 4.712, "hse06_gap_between_levels_at_gamma_ev": 4.375, "failures": [], "structure_from_the_learned_potential": {"cubic_cell_side_angstrom": 10.825, "positions_angstrom": {"O": [[4.177, 8.373, 1.833], [9.165, 1.61, 6.085], [8.835, 9.932, 4.809], [4.708, 8.182, 8.023], [5.2, 10.657, 0.606], [3.566, 9.735, 3.821], [0.865, 2.243, 4.261], [6.905, 1.695, 10.533], [5.096, 2.914, 7.488], [2.281, 6.649, 6.225], [4.469, 9.657, 6.033], [1.737, 9.349, 5.879], [8.874, 6.787, 5.64], [9.831, 10.059, 2.191], [10.798, 9.167, 10.493], [1.041, 1.212, 6.931], [8.804, 4.491, 2.457], [5.427, 10.634, 8.716], [4.644, 0.808, 2.726], [8.517, 4.942, 7.579], [9.067, 4.154, 5.113], [7.624, 8.404, 2.117], [3.498, 1.439, 5.369], [5.767, 4.348, 9.524], [4.598, 7.14, 4.968], [1.804, 10.562, 1.985], [10.398, 6.415, 10.738], [7.614, 0.729, 2.3], [5.883, 1.908, 4.772], [1.407, 4.805, 3.644], [10.081, 6.631, 3.107], [7.501, 8.705, 7.26], [2.925, 3.792, 6.073], [4.434, 4.023, 3.962], [9.598, 7.656, 8.532], [2.732, 2.836, 2.043], [3.089, 7.108, 9.941], [2.596, 0.288, 8.419], [1.45, 8.59, 8.522], [10.186, 10.015, 7.531], [5.418, 7.122, 10.725], [10.734, 1.841, 1.762], [7.767, 8.823, 10.138], [5.743, 3.164, 1.689], [10.207, 2.422, 8.554], [1.082, 5.915, 8.698], [1.107, 1.125, 10.35], [4.057, 2.03, 10.299], [3.646, 4.694, 0.301], [6.364, 9.887, 3.796], [2.258, 3.365, 8.753], [3.787, 5.291, 8.196], [8.966, 3.477, 10.546], [0.492, 3.946, 6.659], [5.912, 4.665, 5.91], [7.014, 6.022, 3.748], [4.496, 5.844, 2.386], [3.015, 9.84, 10.821], [6.517, 6.291, 8.018], [1.794, 7.001, 1.087], [7.738, 2.758, 7.945], [8.204, 0.197, 8.431], [0.397, 4.601, 1.42], [1.972, 7.521, 3.665], [7.878, 6.111, 0.415], [9.443, 0.394, 10.487], [6.643, 0.05, 6.19]], "Ta": [[0.229, 0.084, 1.064], [9.377, 4.967, 0.739], [9.492, 3.359, 6.752], [2.051, 5.163, 7.237], [1.018, 3.16, 2.592], [3.013, 8.256, 4.98], [1.079, 7.328, 9.985], [3.935, 0.217, 9.762], [8.49, 1.819, 9.56], [5.121, 0.097, 4.628], [8.312, 6.953, 7.357], [9.289, 9.528, 9.276], [6.473, 4.253, 7.779], [6.124, 1.308, 1.433]], "Ti": [[3.646, 10.12, 1.865], [8.182, 9.885, 3.078], [5.352, 5.689, 4.273], [8.762, 5.604, 3.988], [3.969, 3.755, 9.615], [7.102, 7.691, 0.575], [8.529, 10.756, 6.369], [1.887, 2.259, 5.717], [5.808, 9.581, 7.318], [1.188, 1.894, 8.775], [4.216, 3.99, 2.074], [4.748, 6.768, 8.972], [1.267, 9.987, 7.446], [4.744, 2.993, 5.614], [3.75, 6.906, 0.96], [0.948, 6.278, 2.7]]}}, "structure_relaxed_by_dft": {"cubic_cell_side_angstrom": 10.768, "positions_angstrom": {"O": [[4.228, 8.341, 1.839], [9.101, 1.532, 6.078], [8.77, 9.84, 4.785], [4.73, 8.035, 7.926], [5.159, 10.638, 0.623], [3.556, 9.676, 3.817], [0.682, 2.268, 4.317], [6.89, 1.77, 10.533], [5.088, 2.928, 7.487], [2.321, 6.641, 6.183], [4.4, 9.595, 6.036], [1.691, 9.307, 5.769], [8.959, 6.672, 5.478], [9.754, 9.958, 2.171], [0.004, 9.132, 10.427], [1.031, 1.223, 6.889], [9.321, 4.089, 2.522], [5.408, 10.48, 8.722], [4.571, 0.83, 2.744], [8.538, 4.92, 7.522], [8.939, 4.025, 5.102], [7.492, 8.375, 2.118], [3.471, 1.432, 5.319], [5.734, 4.486, 9.457], [4.673, 7.114, 4.864], [1.797, 10.482, 2.012], [10.303, 6.438, 10.563], [7.575, 0.783, 2.342], [5.862, 1.919, 4.77], [0.77, 4.97, 3.836], [9.818, 6.606, 2.642], [7.521, 8.664, 7.126], [2.9, 3.766, 6.023], [4.407, 4.044, 3.982], [9.628, 7.629, 8.376], [2.407, 3.088, 2.307], [3.127, 7.057, 9.86], [2.622, 0.301, 8.325], [1.517, 8.592, 8.444], [10.142, 9.978, 7.479], [5.43, 7.054, 10.701], [10.636, 1.804, 1.72], [7.797, 8.621, 10.06], [5.567, 3.157, 1.715], [10.187, 2.358, 8.523], [1.124, 5.906, 8.655], [1.161, 1.074, 10.307], [4.048, 2.024, 10.255], [3.583, 4.657, 0.281], [6.309, 9.847, 3.796], [2.253, 3.377, 8.696], [3.786, 5.26, 8.108], [9.036, 3.525, 10.485], [0.48, 3.948, 6.647], [5.921, 4.669, 5.876], [7.114, 5.715, 3.592], [4.37, 5.81, 2.394], [3.001, 9.727, 10.753], [6.593, 6.294, 7.934], [1.785, 7.12, 1.045], [7.728, 2.754, 7.938], [8.138, 0.186, 8.438], [0.638, 4.773, 1.33], [1.965, 7.46, 3.627], [7.805, 5.922, 0.722], [9.394, 0.381, 10.45], [6.568, 0.046, 6.192]], "Ta": [[0.228, 0.049, 1.07], [9.469, 5.025, 0.756], [9.452, 3.281, 6.732], [2.036, 5.135, 7.194], [0.541, 3.288, 2.706], [3.016, 8.163, 4.959], [1.135, 7.363, 9.903], [3.909, 0.188, 9.725], [8.476, 1.851, 9.56], [5.063, 0.114, 4.643], [8.364, 6.915, 7.217], [9.247, 9.488, 9.217], [6.488, 4.276, 7.727], [6.065, 1.348, 1.471]], "Ti": [[3.625, 10.069, 1.895], [8.1, 9.851, 3.071], [5.39, 5.632, 4.181], [8.855, 5.468, 3.933], [3.966, 3.73, 9.556], [7.104, 7.568, 0.611], [8.456, 10.641, 6.356], [1.858, 2.249, 5.653], [5.772, 9.47, 7.284], [1.225, 1.875, 8.747], [3.995, 3.961, 2.088], [4.78, 6.654, 8.944], [1.274, 9.967, 7.334], [4.726, 3.007, 5.608], [3.728, 6.906, 0.962], [0.827, 6.329, 2.632]]}}, "run_times": ["melt and quench on the learned potential PET-MAD-S 1.6 (with VASP's single points, to correct its pressure), 6 runs (97 atoms): 6,552 to 10,941 s each on 4 vCPUs (AMD EPYC).", "r²SCAN+rVV10 relaxation in VASP, 6 runs (97 atoms): 517 to 6,680 s each on 16 vCPUs (AMD EPYC, Intel Xeon).", "r²SCAN response to a field in VASP, 4 runs (97 atoms): 1,669 to 2,674 s each on 16 vCPUs (AMD EPYC).", "r²SCAN+rVV10 force constants in VASP, 4 runs (97 atoms): 452 to 1,209 s each on 16 vCPUs (AMD EPYC, Intel Xeon).", "r²SCAN+rVV10 elastic constants in VASP, 6 runs (97 atoms): 786 to 1,387 s each on 16 vCPUs (AMD EPYC, Intel Xeon).", "HSE06 levels in VASP, 4 runs (97 atoms): 278 to 312 s each on 16 vCPUs (AMD EPYC).", "r²SCAN optical spectrum in VASP, 4 runs (97 atoms): 600 to 834 s each on 16 vCPUs (AMD EPYC, Intel Xeon)."]}